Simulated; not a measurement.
{"material": "amorphous Hf oxynitride with 35% N", "nominal_atomic_percent": {"Hf": 37.01, "N": 22.05, "O": 40.94}, "how_its_cells_were_made": "The learned potential PET-MAD-S 1.6 cooled 6 melts of about 100 atoms (starting temperature 4400 to 4500 K) at 96 to 300 K/ps, with its pressure corrected to DFT's, to 45% of their starting temperature, and then to 300 K in a few ps. VASP, in r²SCAN+rVV10 without spin, then relaxed each glass's atoms and volume at 0 K. Springs kept the hot anions from pairing. So fast a quench leaves more disorder than a real glass has, and the composition may really crystallise or unmix.", "cell": "Number 3 of 6. One cell's values scatter about the glass's.", "atoms_in_the_cell": {"Hf": 37, "N": 22, "O": 41}, "structure": {"method": "A learned potential's quench, last relaxed in r²SCAN+rVV10 by our DFT code.", "cubic_cell_side_angstrom": 10.879, "positions_angstrom": {"Hf": [[0.64, 1.04, 10.75], [8.79, 7.97, 9.39], [0.14, 1.34, 3.27], [7.97, 6.28, 3.76], [1.43, 4.13, 0.25], [10.5, 3.98, 5.1], [2.87, 1.89, 2.23], [5.1, 10.79, 2.9], [9.62, 9.14, 3.87], [4.47, 7.83, 3.33], [8.62, 0.1, 6.91], [0.89, 6.66, 9.18], [6.57, 8.1, 0.63], [6.7, 4.85, 9.97], [3.69, 9.92, 5.78], [5.17, 5.5, 5.31], [9.8, 7.19, 6.57], [10.24, 6.95, 1.5], [3.72, 4.45, 8.19], [7.97, 0.18, 0.75], [2.39, 4.9, 3.09], [1.24, 9.79, 7.92], [3.27, 9.55, 10.68], [5.74, 3.2, 2.65], [2.09, 6.91, 5.65], [3.31, 2.3, 5.3], [3.78, 6.35, 10.8], [6.66, 8.58, 5.73], [4.54, 7.52, 8.0], [9.66, 4.16, 8.85], [6.71, 2.64, 7.22], [5.96, 10.19, 9.11], [1.86, 9.68, 3.06], [8.98, 3.47, 1.48], [0.93, 1.99, 7.36], [8.0, 1.32, 4.16], [4.82, 1.9, 10.51]], "N": [[7.68, 9.45, 10.29], [3.62, 5.93, 6.8], [4.78, 1.61, 1.66], [3.25, 0.61, 4.08], [7.59, 6.65, 10.48], [5.28, 9.36, 7.24], [3.58, 6.16, 4.14], [3.64, 9.46, 1.91], [8.64, 7.85, 2.48], [3.82, 3.38, 3.66], [4.98, 5.79, 9.29], [6.14, 7.06, 4.26], [2.33, 5.04, 9.54], [5.05, 8.46, 10.05], [4.26, 0.2, 9.71], [2.48, 7.72, 9.95], [8.31, 2.01, 6.07], [1.32, 0.5, 1.82], [8.19, 10.31, 5.07], [1.58, 10.48, 9.71], [2.77, 8.59, 4.55], [5.29, 9.53, 4.49]], "O": [[10.5, 3.57, 7.05], [6.04, 1.52, 4.03], [9.1, 5.27, 2.26], [5.11, 3.41, 6.2], [5.29, 3.14, 8.92], [6.61, 9.91, 1.86], [7.67, 4.09, 8.15], [1.36, 3.11, 2.87], [6.66, 1.09, 10.47], [2.35, 0.36, 6.79], [3.21, 4.77, 1.2], [2.54, 2.34, 0.17], [1.08, 5.27, 4.66], [0.37, 10.54, 4.28], [9.38, 6.13, 8.33], [6.67, 4.52, 3.93], [2.69, 2.93, 7.24], [9.21, 5.46, 5.32], [10.41, 7.72, 10.57], [8.31, 8.77, 7.44], [0.39, 8.41, 2.49], [6.03, 4.05, 0.8], [10.72, 2.77, 1.0], [10.6, 0.29, 7.4], [0.36, 2.6, 9.26], [9.26, 0.22, 2.72], [8.51, 7.78, 5.08], [5.03, 6.98, 1.52], [1.04, 2.31, 5.25], [0.95, 5.64, 1.73], [9.66, 0.5, 10.72], [6.94, 0.73, 7.87], [7.6, 2.13, 2.07], [9.57, 2.82, 3.67], [8.49, 3.69, 10.46], [10.72, 8.37, 8.18], [0.79, 6.27, 7.16], [2.7, 8.5, 7.17], [10.72, 5.16, 10.28], [0.14, 8.06, 5.27], [6.07, 6.8, 6.78]]}}, "density": {"method": "The volume that VASP's r²SCAN+rVV10 gave after the learned potential's quench.", "known_error": "It was 4% from the measured density (root mean square) in 45 oxide glasses and dense films.", "g_per_cm3": 9.76}, "thermal_conductivity": {"method": "Calculated by the harmonic theory of Allen and Feldman, in r²SCAN+rVV10 without spin, by our plane-wave PAW DFT code. That relaxed the cell's atoms again at its volume, to 0.003 eV/Å, and found its force constants by perturbation theory, at 500 eV and Γ. They were interpolated to 4×4×4 wavevectors, with the long-ranged forces of the Born charges. A mode's diffusivity sums its couplings to the others by the heat flux, and we gave that sum's delta function a Gaussian's standard deviation of 1.1 meV, which is four spacings of the lower half of the modes. The modes have Bose–Einstein statistics, and the structure is frozen at every temperature. Anharmonicity, the long free paths of sound waves, any electrons' heat and a film's interfaces are left out.", "known_error": "It usually reads low, and it failed its check on films. For about 55 bulk oxide glasses at room temperature, it gave a median 0.8 of the measured value, and 0.65 to 1.1 for eight in ten. About a quarter of those were measured as diffusivities, which we multiplied by our own heat capacities. For 19 oxide and nitride films the median was 0.8 too, but that range was 0.5 to 1.6, and it predicted the changes between one laboratory's films no better than assuming none. In–Zn and In–Ga–Zn oxides read 0.45 to 0.75, and no oxide of Hf or Zr could be checked. Other temperatures are nearly unchecked, and the cold values can be much lower still, as Si₃N₄'s was at 100 K.", "at_300_k_w_per_m_k": 0.787, "along_x_y_and_z_at_300_k_w_per_m_k": [0.807, 0.792, 0.761], "by_temperature_w_per_m_k": {"100 K": 0.408, "150 K": 0.544, "200 K": 0.649, "250 K": 0.729, "300 K": 0.787, "400 K": 0.86, "500 K": 0.902, "600 K": 0.927}}, "dielectric_response": {"method": "Perturbation theory in r²SCAN+rVV10 by our DFT code, on a shifted 2×2×2 mesh, with the ions' part from the harmonic modes at Γ. One soft mode can dominate that part in a cell.", "known_error": "These weren't themselves checked against measurements. In 356 oxide cells both constants were a median 2% above those of a method in VASP, whose static constant erred by about 25% against measured oxides. That one was 1.6 to 1.8 times too high for five of nine films with much La or Zr, and only 0.4 to 0.6 of the four highest measured constants, those of Nb₂O₅, SrTa₂O₆, LaLuO₃ and a bismuth borate.", "electronic_dielectric_constant": 5.35, "static_dielectric_constant": 21.7, "mean_born_charges_e": {"Hf": 4.8, "N": -3.16, "O": -2.64}}, "notes_on_the_results": {"remarks": ["1 of the 6 melts showed Bragg peaks at first, and ended amorphous only when cooled again, faster."]}, "run_times": ["r²SCAN+rVV10 relaxation, perturbation theory with a field and Allen–Feldman sums in our DFT code (100 atoms): 1,111 s on 16 vCPUs (AMD EPYC)."]}